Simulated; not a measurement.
{"formula": "BaFe3(CO3)4", "space_group": "R3", "property": "band gap", "method": {"name": "HSE06, without phonons or spin–orbit coupling", "program": "dft", "known_error": "In our tests on 44 magnetic insulators of 3d metals, HSE06 missed the measured gap, mostly an edge of absorption, by 0.7 eV on average, and was usually too wide."}, "notes": ["Whether the gap is direct is judged in the zone of the magnetic cell, which is twice as large as the crystal's primitive cell and folds its bands.", "Excitations within a partly filled d shell can absorb light far below this gap.", "The remaining notes are on the crystal's structure and ground state.", "r²SCAN+U can choose the wrong magnetic order, or give one to a crystal that really has none.", "With a U, an order of the d orbitals can distort a crystal far more than it really does."], "caution": "The crystal's structure or ground state is in some doubt; see the notes after the results.", "structure": {"cell": {"a": 9.743, "c": 8.266}, "sites": [["Ba", "3a", 0, 0, 0], ["Fe", "9b", 0.0087, 0.55, 0.0281], ["C", "3a", 0, 0, 0.5325], ["C", "9b", 0.1227, 0.3401, 0.8643], ["O", "9b", 0.0033, 0.1936, 0.2234], ["O", "9b", 0.0121, 0.5918, 0.5425], ["O", "9b", 0.1135, 0.4362, 0.4961], ["O", "9b", 0.1335, 0.1318, 0.5331]], "relaxed_in": "r²SCAN+U (U = 2.5 eV on Fe)", "starting_structure": "a calculated one from the Alexandria database"}, "values": {"band_gap_eV": 3.79, "gap_type": "indirect, but nearly direct", "least_direct_gap_eV": 3.81, "sizes_of_the_largest_moments_within_atomic_spheres_μB": {"Fe": 3.48}}, "ground_state": {"method": "r²SCAN+U", "program": "dft", "energy_above_hull_meV_per_atom": 46, "band_gap_eV": 3.14, "magnetic_order": "antiferromagnetic"}, "notes_on_the_results": {"notes": ["The remaining notes are on the crystal's structure and ground state.", "The crystal's relaxation began in space group R32 with 20 atoms in the primitive cell, and didn't keep that symmetry."]}, "run_times": {"this_property": ["HSE06 single point with band energies (40 atoms, 12 k-points, bands at 8 k-points, spin-polarised): 5.2 min on 16 vCPUs (AMD EPYC)."]}}